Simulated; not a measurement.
{"material": "amorphous SiO₂/largely crystalline HfO₂ with an oxide layer of Te, at 10.9×10¹⁴ cations/cm²", "family": "thinner and thicker dipole layers between amorphous silica and largely crystalline hafnia", "design": {"dopant": "Te", "codopant": null, "share": 50, "cations": 12}, "added_cations_1e14_per_cm2": {"Te": 10.88}, "method": "Learned potentials made this structure. NEP89 quenched the two films, and PET-MAD relaxed them, and then, with every mass set to 25 u, melted the middle of the stack at 5000 K, held it at 3200 K for 4.5 ps, cooled it to 1400 K in 9 ps and then to 100 K, and relaxed it. r²SCAN at 500 eV (PAW, Γ point, dipole correction) then relaxed it for up to 12 steps, towards 0.12 eV/Å. Atoms tagged 0 stayed where the potentials put them, and those tagged 2 moved as one body. The undoped stacks' and crystalline oxides' values were calculated beforehand in the DFT code, with the same PAW files. A threshold shift is the vacuum step of a blank, which is the same stack with a layer of HfO₂, less this stack's. The blank's layer has as many cations as this one. What HSE06 adds to the blank is taken from a blank with eight. No cell was tested for whether bonds still join the silica to the hafnia.", "check_against_measurements": "At this dose the method failed its check. With La, Al and Y, mean shifts from the blank were 0.37 V off, where predicting no shift gives 0.29, though the three came out in the measured order. From the stack with no layer, which wasn't the check's zero, they were 0.20 V off. The measured values were interpolated or scaled from other doses, and the other elements and quantities are unchecked at this one. No measured shift was compared for Te.", "limits": "There is no silicon channel, gate metal or fixed charge, and the layer was put at the interface by hand. The potentials have no explicit long-range electrostatics. PET-MAD's energies favour large dipoles more than r²SCAN's do, so it probably exaggerates differences between layers. The slab's free faces can set its gap. The melt's height is fixed by an assumed volume for each oxide, which the added thickness mostly repeats.", "note": "This is one small glass. Its step scatters from glass to glass by 0.6 to 1.2 V, depending on the layer, so only the mean of many is a prediction. A state's shares are as the DFT code divides it among the atoms, and another division would give other shares.", "zero_of_the_shifts": "The blank only adds HfO₂ to HfO₂, which should shift nothing, yet its vacuum step lies 0.41 ± 0.05 V from that of the stack with no layer, for an unknown cause. So the zero of these shifts is unsure by about that much, and those from the blank were mostly more negative than the measured ones.", "threshold_shift_of_all_cells_V": {"mean": -0.941, "standard_error": 0.08, "cells": 128, "mean_from_the_stack_with_no_layer": -0.531}, "r2SCAN": {"vacuum_step_hafnia_less_silica_eV": -0.652, "slab_gap_eV": 2.907, "highest_filled_state_shares": {"Si": 0.0, "O": 0.75, "Hf": 0.04, "Te": 0.21}, "lowest_empty_state_shares": {"Si": 0.01, "O": 0.45, "Hf": 0.02, "Te": 0.52}, "threshold_shift_V": -0.802, "largest_force_left_eV_per_angstrom": 0.099, "dopants": {"Te": {"effective_coordination_number": 3.31, "oxygen_bond_angstrom": 1.932, "share_of_its_oxygens_on_Si": 0.27, "share_of_its_oxygens_on_Hf": 0.51}}, "Si_O_Si_bridges": 42, "oxygens_on_one_Si": 12, "O_O_bonds": 0}, "structure_from_the_learned_potentials": {"cell_angstrom": [10.5, 10.5, 32.0], "elements": "Si O O O O Si O Si O O O O O O O O Si O O O O Si Si O Si Si Si Si O O O O O O O O O Si O O O Si Si O O O Si O Si Si Si Si O O Si O O O O O O O Si Si O O Si Si O Si O O O O O O O Hf O O O O O O Hf Hf Hf Hf Hf Hf Hf O O Hf Hf Hf Hf Hf Hf Hf Hf Hf Hf O O O O O Hf O O O Hf O O Hf O O O O O O O O O O O O O Hf O O Hf O O O O O Hf O O O O O O O O O Te O O Te O O O Te Te O Te Te Te O O O Te O O Te O O O O Te Te O O O O Te O", "tags": "000001100110010111111111100010001000000110111110011101001001010011111110221112121112121112222121111112212212211121221112221222122211222211122112111111111111111111111111111111111111", "positions_angstrom": [[9.438, 1.567, 7.452], [3.667, 6.087, 7.612], [10.252, 8.343, 5.832], [7.912, 2.169, 7.605], [0.241, 3.894, 8.733], [8.514, 9.409, 11.631], [2.522, 1.611, 13.033], [0.986, 3.529, 7.36], [6.335, 0.138, 7.367], [5.082, 4.12, 10.305], [4.689, 5.474, 16.765], [3.45, 8.221, 9.135], [4.907, 9.695, 5.475], [1.27, 5.716, 10.358], [9.073, 8.654, 8.331], [9.53, 10.278, 10.718], [0.951, 6.903, 11.446], [7.156, 2.94, 11.429], [1.854, 7.066, 15.189], [9.534, 6.369, 19.433], [0.643, 1.613, 11.321], [5.371, 5.594, 10.924], [6.09, 2.51, 14.729], [2.178, 7.498, 12.338], [10.394, 5.072, 9.71], [6.342, 1.71, 7.722], [2.511, 9.424, 8.545], [1.383, 8.343, 6.035], [4.22, 7.654, 14.286], [2.467, 2.821, 7.482], [5.47, 8.047, 7.415], [5.261, 2.635, 6.906], [5.175, 9.806, 15.687], [9.355, 0.16, 6.671], [1.267, 4.969, 6.686], [10.402, 2.577, 6.596], [9.43, 6.233, 9.072], [3.481, 10.419, 5.887], [10.253, 1.352, 8.846], [1.663, 10.261, 9.67], [5.39, 6.581, 9.638], [2.72, 5.62, 6.365], [4.095, 1.441, 13.066], [9.626, 4.356, 10.934], [5.937, 1.83, 9.3], [8.164, 8.102, 10.698], [1.009, 2.037, 12.825], [7.583, 8.795, 6.086], [6.082, 9.27, 6.551], [5.744, 2.671, 10.65], [0.564, 7.01, 16.194], [9.327, 7.753, 9.624], [2.229, 6.995, 5.601], [9.291, 8.858, 12.963], [9.071, 9.065, 6.742], [2.196, 9.582, 5.316], [0.192, 1.361, 14.065], [1.453, 8.596, 7.641], [3.56, 4.339, 5.698], [6.788, 5.497, 11.75], [3.37, 10.364, 7.527], [7.203, 10.214, 12.069], [4.518, 7.212, 8.424], [3.714, 2.834, 6.385], [8.717, 4.3, 13.266], [0.209, 7.986, 10.515], [10.07, 4.611, 12.466], [7.279, 4.144, 12.519], [4.51, 10.376, 13.178], [0.303, 0.574, 10.132], [4.732, 1.98, 11.696], [3.457, 1.497, 5.456], [0.298, 9.763, 24.657], [3.802, 1.989, 24.865], [1.944, 3.407, 23.023], [7.285, 10.248, 20.408], [2.048, 0.617, 22.95], [7.3, 0.517, 26.246], [5.965, 0.621, 22.317], [7.296, 9.762, 24.659], [0.318, 5.565, 16.927], [2.868, 3.747, 17.599], [9.824, 0.521, 16.475], [5.548, 6.924, 26.677], [7.352, 3.958, 22.378], [3.8, 0.515, 26.245], [4.08, 8.778, 19.089], [7.333, 9.606, 22.433], [0.158, 4.293, 22.566], [2.049, 8.354, 25.142], [9.049, 3.107, 25.161], [9.047, 4.481, 26.631], [2.05, 1.667, 26.681], [9.353, 7.113, 21.367], [5.549, 8.354, 25.141], [5.84, 1.426, 20.439], [7.183, 3.385, 17.976], [2.427, 7.329, 21.437], [3.684, 3.76, 22.197], [3.882, 10.493, 22.569], [0.802, 9.13, 19.032], [7.298, 5.773, 26.256], [3.798, 5.774, 26.255], [4.056, 1.79, 21.361], [9.048, 6.922, 26.677], [5.547, 9.728, 26.608], [3.311, 9.42, 21.025], [2.047, 4.481, 26.63], [5.55, 3.105, 25.162], [7.39, 2.702, 20.827], [5.861, 7.741, 18.432], [3.719, 8.124, 17.107], [0.298, 5.773, 26.255], [3.053, 3.969, 20.274], [3.797, 4.513, 24.676], [0.3, 0.517, 26.245], [3.6, 5.808, 22.2], [0.775, 2.086, 18.246], [0.405, 8.463, 20.976], [0.298, 4.515, 24.675], [5.548, 4.482, 26.63], [7.299, 4.515, 24.675], [1.967, 8.416, 23.052], [0.299, 1.992, 24.866], [9.052, 9.726, 26.61], [2.047, 6.923, 26.675], [6.253, 5.146, 21.017], [3.799, 7.237, 24.86], [0.298, 7.236, 24.858], [9.049, 8.352, 25.142], [7.946, 9.392, 15.357], [9.167, 8.559, 22.961], [2.051, 3.106, 25.161], [9.05, 1.666, 26.683], [7.298, 7.236, 24.859], [7.301, 1.991, 24.867], [2.252, 7.638, 19.411], [9.062, 3.125, 23.108], [0.558, 9.949, 22.516], [5.552, 1.666, 26.684], [2.05, 9.728, 26.61], [5.357, 3.231, 18.928], [5.511, 8.756, 22.98], [3.794, 9.762, 24.657], [5.156, 10.484, 19.087], [5.528, 3.398, 23.036], [9.302, 9.632, 18.889], [0.015, 3.143, 20.898], [3.082, 6.295, 13.572], [0.042, 6.156, 12.591], [4.523, 2.203, 14.449], [0.049, 4.921, 18.746], [4.579, 7.389, 20.619], [6.597, 2.918, 16.191], [6.853, 1.127, 14.264], [9.708, 9.232, 14.826], [6.123, 6.677, 16.88], [9.723, 7.324, 15.28], [6.296, 9.812, 13.881], [2.616, 1.684, 18.14], [9.664, 1.486, 20.426], [7.342, 7.747, 21.356], [7.394, 1.389, 18.462], [4.278, 6.02, 12.038], [4.019, 4.685, 18.768], [0.754, 0.4, 20.47], [2.177, 1.385, 16.226], [0.287, 1.998, 16.029], [9.258, 0.545, 22.116], [0.792, 3.658, 12.951], [7.175, 5.393, 17.778], [6.329, 3.802, 13.773], [5.668, 6.687, 22.0], [3.433, 9.038, 15.534], [0.777, 6.028, 21.708], [8.819, 5.461, 22.285], [0.636, 8.229, 17.235], [9.178, 3.734, 18.259], [7.461, 9.971, 18.496], [2.42, 10.144, 18.371]]}, "structure_after_r2SCAN": {"cell_angstrom": [10.5, 10.5, 32.0], "elements": "Si O O O O Si O Si O O O O O O O O Si O O O O Si Si O Si Si Si Si O O O O O O O O O Si O O O Si Si O O O Si O Si Si Si Si O O Si O O O O O O O Si Si O O Si Si O Si O O O O O O O Hf O O O O O O Hf Hf Hf Hf Hf Hf Hf O O Hf Hf Hf Hf Hf Hf Hf Hf Hf Hf O O O O O Hf O O O Hf O O Hf O O O O O O O O O O O O O Hf O O Hf O O O O O Hf O O O O O O O O O Te O O Te O O O Te Te O Te Te Te O O O Te O O Te O O O O Te Te O O O O Te O", "tags": "000001100110010111111111100010001000000110111110011101001001010011111110221112121112121112222121111112212212211121221112221222122211222211122112111111111111111111111111111111111111", "positions_angstrom": [[9.438, 1.567, 7.452], [3.667, 6.087, 7.612], [10.252, 8.343, 5.832], [7.912, 2.169, 7.605], [0.241, 3.894, 8.733], [8.447, 9.421, 11.587], [2.476, 1.604, 13.024], [0.986, 3.529, 7.36], [6.335, 0.138, 7.367], [5.128, 4.142, 10.232], [4.498, 5.466, 16.354], [3.45, 8.221, 9.135], [4.907, 9.695, 5.475], [1.258, 5.71, 10.338], [9.073, 8.654, 8.331], [9.51, 10.28, 10.719], [0.943, 6.891, 11.429], [7.122, 2.932, 11.451], [1.728, 6.899, 15.004], [9.402, 6.207, 19.18], [0.633, 1.624, 11.286], [5.385, 5.601, 10.898], [6.05, 2.481, 14.728], [2.176, 7.453, 12.312], [10.381, 5.066, 9.708], [6.342, 1.71, 7.722], [2.511, 9.424, 8.545], [1.383, 8.343, 6.035], [4.162, 7.631, 14.193], [2.467, 2.821, 7.482], [5.47, 8.047, 7.415], [5.261, 2.635, 6.906], [5.033, 9.822, 15.569], [9.355, 0.16, 6.671], [1.267, 4.969, 6.686], [10.402, 2.577, 6.596], [9.43, 6.233, 9.072], [3.481, 10.419, 5.887], [10.253, 1.352, 8.846], [1.652, 10.251, 9.666], [5.415, 6.598, 9.62], [2.72, 5.62, 6.365], [4.05, 1.463, 13.01], [9.609, 4.338, 10.921], [5.939, 1.819, 9.298], [8.128, 8.106, 10.658], [0.966, 2.028, 12.797], [7.583, 8.795, 6.086], [6.082, 9.27, 6.551], [5.732, 2.689, 10.629], [0.435, 6.822, 15.983], [9.318, 7.749, 9.622], [2.229, 6.995, 5.601], [9.163, 8.853, 12.935], [9.071, 9.065, 6.742], [2.196, 9.582, 5.316], [0.113, 1.318, 13.983], [1.453, 8.596, 7.641], [3.56, 4.339, 5.698], [6.779, 5.497, 11.763], [3.37, 10.364, 7.527], [7.121, 10.227, 11.986], [4.518, 7.212, 8.424], [3.714, 2.834, 6.385], [8.694, 4.295, 13.262], [0.19, 7.988, 10.519], [10.041, 4.603, 12.454], [7.248, 4.141, 12.539], [4.482, 10.397, 13.048], [0.289, 0.563, 10.128], [4.656, 2.056, 11.648], [3.457, 1.497, 5.456], [0.098, 9.413, 24.447], [3.603, 1.639, 24.655], [1.759, 3.108, 22.812], [7.06, 9.943, 20.189], [1.852, 0.284, 22.783], [7.101, 0.167, 26.036], [5.778, 0.33, 22.117], [7.097, 9.413, 24.449], [0.206, 5.375, 16.727], [2.728, 3.487, 17.44], [9.61, 0.47, 16.333], [5.349, 6.574, 26.467], [7.153, 3.638, 22.158], [3.601, 0.165, 26.034], [3.883, 8.517, 18.884], [7.125, 9.294, 22.213], [-0.036, 3.976, 22.362], [1.85, 8.004, 24.932], [8.85, 2.757, 24.951], [8.848, 4.131, 26.421], [1.851, 1.317, 26.471], [9.155, 6.818, 21.171], [5.35, 8.004, 24.931], [5.596, 1.13, 20.23], [7.076, 3.119, 18.06], [2.226, 7.016, 21.224], [3.511, 3.49, 22.037], [3.686, 10.186, 22.389], [0.6, 8.843, 18.866], [7.099, 5.423, 26.046], [3.599, 5.424, 26.045], [3.835, 1.509, 21.187], [8.849, 6.573, 26.467], [5.348, 9.378, 26.398], [3.12, 9.094, 20.859], [1.848, 4.131, 26.42], [5.351, 2.756, 24.952], [7.187, 2.481, 20.492], [5.632, 7.551, 18.165], [3.462, 8.113, 16.892], [0.099, 5.423, 26.044], [2.9, 3.813, 20.102], [3.598, 4.164, 24.466], [0.1, 0.167, 26.035], [3.409, 5.553, 22.063], [0.615, 1.866, 18.143], [0.215, 8.159, 20.793], [0.099, 4.165, 24.465], [5.349, 4.132, 26.42], [7.1, 4.166, 24.465], [1.753, 8.078, 22.849], [0.1, 1.642, 24.656], [8.852, 9.376, 26.4], [1.848, 6.573, 26.465], [5.953, 4.799, 20.84], [3.6, 6.887, 24.65], [0.099, 6.887, 24.648], [8.85, 8.002, 24.932], [7.818, 9.226, 15.336], [8.964, 8.23, 22.747], [1.852, 2.756, 24.951], [8.851, 1.316, 26.473], [7.099, 6.886, 24.649], [7.102, 1.641, 24.657], [2.054, 7.354, 19.191], [8.853, 2.803, 22.886], [0.363, 9.628, 22.339], [5.353, 1.316, 26.474], [1.851, 9.378, 26.4], [5.127, 2.845, 18.807], [5.305, 8.454, 22.757], [3.595, 9.412, 24.447], [4.895, 10.242, 18.907], [5.346, 3.058, 22.834], [9.117, 9.369, 18.693], [-0.148, 2.812, 20.722], [3.074, 6.224, 13.53], [0.012, 6.146, 12.554], [4.49, 2.178, 14.407], [-0.055, 4.773, 18.537], [4.371, 7.044, 20.376], [6.514, 2.836, 16.208], [6.82, 1.108, 14.22], [9.572, 9.078, 14.802], [6.041, 6.385, 16.725], [9.579, 7.148, 15.099], [6.228, 9.83, 13.784], [2.434, 1.409, 18.039], [9.502, 1.181, 20.248], [7.143, 7.421, 21.13], [7.225, 1.078, 18.238], [4.263, 6.0, 11.978], [3.908, 4.367, 18.595], [0.564, 0.101, 20.311], [2.0, 1.125, 16.141], [0.159, 1.888, 15.939], [9.042, 0.226, 21.909], [0.758, 3.647, 12.944], [6.681, 5.078, 17.926], [6.314, 3.793, 13.802], [5.447, 6.384, 21.777], [3.333, 9.044, 15.334], [0.567, 5.711, 21.482], [8.607, 5.13, 22.021], [0.464, 8.04, 17.029], [9.051, 3.625, 18.062], [7.291, 9.69, 18.281], [2.19, 9.929, 18.284]]}, "run_times": ["melt and quench of 2 cells with the learned potential PET-MAD, 64 runs (180 atoms): 2,871 to 10,060 s each on 4 vCPUs (AMD EPYC, Intel Xeon).", "r²SCAN relaxation, 128 runs (180 atoms): 181 to 1,734 s each on 16 vCPUs (AMD EPYC, Intel Xeon).", "HSE06 single point, 4 runs (180 atoms): 1,315 to 2,470 s each on 16 vCPUs (Intel Xeon)."]}